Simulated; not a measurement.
{"formula": "Ag2HgI4", "space_group": "P-42m", "property": "Bader charges", "method": {"name": "r²SCAN+rVV10, with Bader's analysis of the density", "program": "our DFT code", "known_error": "In our tests on over 100 crystals, our DFT code's and VASP's mean charges of an element differed by 0.01 e in the median, and by about 0.3 e at most, in perchlorates, where our DFT code's match a calculation with all the electrons."}, "notes": ["A Bader charge is not an oxidation state: in a salt it's usually smaller, and in an alloy it also counts how the atoms share the space.", "Our own script averages the atoms' charges, and gives any maximum of the density on a bond between two like atoms of a non-metal or metalloid to those atoms.", "The values leave out spin–orbit coupling.", "The remaining notes are on the crystal's structure and ground state.", "r²SCAN+rVV10 puts Cu's and Ag's filled d levels too high, so such a compound's gap is typically 1 to 2 eV too narrow, and can close.", "With spin–orbit coupling a gap in r²SCAN+rVV10 is usually too narrow, so it needn't be nearer the real one than the gap without."], "values": {"mean_charges_e": {"Ag": 0.33, "Hg": 0.45, "I": -0.27}, "mean_basin_volumes_Å3": {"Ag": 25.3, "Hg": 28.2, "I": 44.4}}, "structure": {"cell": {"a": 6.369, "c": 6.322}, "sites": [["Ag", "2e", 0.5, 0, 0], ["Hg", "1b", 0.5, 0.5, 0.5], ["I", "4n", 0.2319, 0.2319, 0.2668]], "relaxed_in": "r²SCAN+rVV10", "starting_structure": "a calculated one from the Materials Project"}, "ground_state": {"method": "r²SCAN+rVV10", "program": "our DFT code", "energy_above_hull_meV_per_atom": 9, "magnetic_order": "none"}, "run_times": {"this_property": ["Our DFT code, r²SCAN+rVV10 single point with Bader charges (7 atoms, 150 k-points): 21 s on 4 vCPUs (AMD EPYC)."]}}